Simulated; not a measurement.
{"formula": "BiCoSnO5", "space_group": "C2/c", "property": "dielectric response", "method": {"name": "r²SCAN+U (U = 2.3 eV on Co) finite displacements for the vibrations and the Born charges, by forces and Berry phases, and HSE06 perturbation theory for the electronic permittivity, at 0 K, in its magnetic order and averaged over that order's domains", "program": "dft", "known_error": "In our tests of this method on magnetic insulators in which HSE06 gave a value, most of them with a U, the electronic permittivity was typically 5% from the measured one (12 crystals, whose mean errors reached 10%), and the static one typically 7% (15, many measured at room temperature, whose mean errors reached 21%)."}, "notes": ["Perturbation theory here doesn't take r²SCAN with spin, so the electronic permittivity is HSE06's, on the same structure.", "The indices and the reflectance, at normal incidence, hold well below the gap and above the vibrations, and the polarisability is by Clausius and Mossotti's relation. A single permittivity is a mean over directions, and the single index and the reflectance follow from the mean electronic permittivity. The principal indices are listed lowest first, and the birefringence is their spread.", "Tensors have x along a and y in the plane of a and b, and a Born tensor is that of the atom at its site's listed position, with a row for each direction of the field. An element's sites are numbered in the structure's order.", "The listed frequencies are harmonic, at Γ and transverse, with each degenerate set given once, and a negative one is imaginary. Stability away from Γ wasn't calculated.", "The values leave out spin–orbit coupling.", "The remaining notes are on the crystal's structure and ground state.", "In our tests on oxides, the gap in r²SCAN with a U missed measured ones by 0.5 eV on average, and was about as often too wide as too narrow.", "r²SCAN+U can choose the wrong magnetic order, or give one to a crystal that really has none."], "caution": "Some of these results are doubtful; see the notes after them.", "values": {"static_permittivity": null, "electronic_permittivity": 5.26, "ionic_permittivity": null, "refractive_index": 2.29, "principal_refractive_indices": [2.186, 2.301, 2.391], "birefringence": 0.205, "reflectance_below_the_gap": 0.154, "electronic_polarisability_Å3_per_formula_unit": 15.0, "static_permittivity_tensor": null, "electronic_permittivity_tensor": [[5.05, 0, 0.26], [0, 5.72, 0], [0.26, 0, 5.02]], "born_charges_e": [{"site": "Bi", "mean": 4.93, "tensor": [[4.42, 0, 1.13], [0, 5.76, 0], [0.81, 0, 4.6]]}, {"site": "Co", "mean": 3.33, "tensor": [[3.46, 0, -0.18], [0, 3.49, 0], [-0.42, 0, 3.05]]}, {"site": "Sn", "mean": 4.75, "tensor": [[4.87, -0.1, 0.14], [-0.35, 5.07, 0.52], [0.97, 0.3, 4.31]]}, {"site": "O1", "mean": -2.57, "tensor": [[-1.65, 0, 0.4], [0, -3.55, 0], [0.29, 0, -2.51]]}, {"site": "O2", "mean": -2.79, "tensor": [[-3.07, 0.68, -0.03], [0.7, -2.68, -0.41], [-0.16, -0.14, -2.63]]}, {"site": "O3", "mean": -2.43, "tensor": [[-2.48, -0.51, -0.71], [-0.36, -2.71, -0.11], [-0.67, -0.08, -2.09]]}], "infrared_active_frequencies_cm-1": [-118, 48, 61, 131, 158, 168, 190, 199, 212, 238, 240, 257, 267, 334, 342, 375, 388, 415, 483, 542, 611, 637, 717, 722], "permittivity_that_each_adds": null, "other_optical_frequencies_cm-1": [-127, -30, 76, 81, 103, 160, 176, 231, 254, 280, 299, 348, 380, 407, 408, 493, 515, 580, 595, 721, 751], "highest_polar_longitudinal_frequency_cm-1": 736}, "structure": {"cell": {"a": 6.702, "b": 9.389, "c": 7.379, "beta": 113.16}, "sites": [["Bi", "4e", 0, 0.3247, 0.25], ["Co", "4e", 0, 0.6745, 0.25], ["Sn", "4a", 0, 0, 0], ["O", "4e", 0, 0.0862, 0.25], ["O", "8f", 0.1069, 0.2059, 0.6051], ["O", "8f", 0.1794, 0.4519, 0.931]], "relaxed_in": "r²SCAN+U (U = 2.3 eV on Co)", "starting_structure": "a calculated one from the Alexandria database"}, "ground_state": {"method": "r²SCAN+U", "program": "dft", "energy_above_hull_meV_per_atom": 133, "magnetic_order": "antiferromagnetic"}, "notes_on_the_results": {"notes": ["The static permittivity is too unsure to count as a result. A vibration at Γ is imaginary, at 127i cm⁻¹, so in r²SCAN+U the crystal would distort, unless zero-point motion or heat holds it. The ions' response holds only at a minimum. Moving the atoms along the vibration at 127i cm⁻¹ would lower the space group to P-1. From the electrons and the real vibrations alone, the static permittivity would be 94.7 along b, and from 13.8 to 36.5 in the plane of a and c, with a mean of 48.3. That leaves out a polar vibration that came out imaginary or at zero, so a real crystal's value may be far higher for a field along that vibration's dipole.", "The lowest optical vibration's kinetic energy is 93% O, and the highest one's 96% O.", "By site, the lowest vibration's kinetic energy is 74% O2 and 17% O3.", "Where the gap without exact exchange is narrow or closed, as it is here, HSE06's electronic permittivity can be far off.", "The structure's symmetry forbids piezoelectricity.", "For comparison, the crystal was relaxed again and calculated wholly in PBEsol, with a U of 3.32 eV on Co. Its volume there is 1.8% smaller, and its space group is P-1. Its gap on the k-mesh is then 1.14 eV. That gives a mean electronic permittivity of 6.93 and a static one of 28.9, with the lowest vibration at 63 cm⁻¹. That relaxation, and any run in PBEsol with phonons or Berry phases, count in this record's times, but not in its values."]}, "run_times": {"this_property": ["r²SCAN+U finite-difference Γ-point phonons with their ground state (32 atoms, 32 k-points, spin-polarised): 41 min on 16 vCPUs (Intel Xeon).", "r²SCAN+U single point with Berry-phase polarisation, 49 runs (32 atoms, 80 k-points, spin-polarised): 51 s to 3.8 min each on 16 vCPUs, summing to 1.7 h.", "HSE06 single point (32 atoms, 12 k-points, spin-polarised): 15 min on 16 vCPUs (Intel Xeon).", "HSE06 DFPT permittivity and Born charges with their ground state (32 atoms, 12 k-points, further k-points of its own for the field's response, spin-polarised): 17 min on 32 vCPUs (Intel Xeon).", "PBEsol+U single point, 5 runs (32 atoms, spin-polarised): from 11 s (24 k-points) to 48 s (96 k-points) on 16 vCPUs, summing to 1.8 min.", "PBEsol+U search for the lowest filling of the orbitals, 2 runs (32 atoms, spin-polarised, light settings): 99 s (8 k-points) and 2.2 min (9 k-points) on 4 vCPUs (Intel Xeon).", "PBEsol+U relaxation, 3 runs (32 atoms, 24 k-points, spin-polarised): from 9 s (2 steps) to 1.8 min (11 steps) on 16 vCPUs, summing to 3.0 min.", "PBEsol+U single point with band energies, 3 runs (32 atoms, 96 k-points, spin-polarised): from 42 s (bands at 104 k-points) to 45 s (bands at 15 k-points) on 16 vCPUs, summing to 2.1 min.", "PBEsol+U DFPT Γ-point phonons, permittivity and Born charges with their ground state (32 atoms, 60 k-points, further k-points of its own for the field's response, spin-polarised): 14 min on 16 vCPUs (Intel Xeon).", "Together these used 57 vCPU-hours."]}}